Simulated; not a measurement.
{"material": "amorphous Ca₀.₇Al₀.₃O₀.₉₉N₀.₁₁ on GaN", "family": "amorphous insulators on GaN and silicon carbide", "design": {"channel": "GaN", "host": "Ca", "guest": "Al", "share": 0.3, "nitrogen": 0.1}, "what": "one periodic stack of amorphous Ca₀.₇Al₀.₃O₀.₉₉N₀.₁₁ and GaN(0001), with two interfaces", "formula": "Al18Ca42Ga120H18N128O66", "method": "Quenched from the melt with the learned potential PET-MAD, and partly relaxed in r²SCAN with the channel's inner planes held. The barriers use this stack's line-up, HSE06 edges for the channel, and dielectric-dependent PBE0 edges for the vibrating glass. The channel is two mirrored halves, whose backs are capped with hydrogen and face each other across a gap.", "check_against_measurements": {"summary": "Barriers for holes were compared with 18 photoemission values from three groups, mostly of simple oxides on GaN. A change of insulator within one group's values was 0.63 eV off, against 1.03 eV for predicting no change, but among the metal oxides alone it was hardly better than predicting no change. Barriers for electrons failed the same check (1.6 eV off, no better than no change), and oxynitrides, the interface's own dipole and the other properties are unchecked.", "properties": {"barrier for holes": {"bar": "missed, with an error in a change of 0.63 eV, where 0.5 was allowed and predicting no change gives 1.03", "least_change_taken_as_resolved": "0.65 eV"}}, "failed": {"barrier for electrons": "an error in a change of 1.63 eV, against a bar of 0.50 and 1.60 for predicting no change"}}, "known_limit": "Against 12 measured cases on GaN and SiC, ten of this method's conduction edges were within about 0.8 eV, as often high as low. MgO's was about 3 eV too low, and that of an oxide of Al and Ti 1.5 eV too high. So a change in the barrier for electrons between insulators was no better than predicting none.", "caveats": ["By our own rule, a cell is partly crystallised if its cations' strongest Bragg peak is over half a perfect crystal's. Glassy ones have 0.15 to 0.4 of it, and some lie between.", "The hybrid's gaps of these glasses can miss those of real films by about 2 eV either way. Silica's is 9.9 eV against a measured 8.9 (Afanas'ev and Stesmans, 2000), and MgO's barriers on GaN are 2.3 eV for holes and 0.1 for electrons, against a measured 1.2 and 2.8 (Supardan and colleagues, 2019)."], "quench_ps": 13.8, "partly_crystallised": false, "strongest_bragg_peak_of_the_cations": 0.134, "barriers_ev": {"electrons": 1.888, "holes": -0.406}, "r2scan_gap_at_one_k_point_ev": 0.734, "largest_force_left_ev_angstrom": 0.537, "structure_from_learned_potential": {"lattice_angstrom": [[9.567, 5.524, 0.0], [-9.567, 5.524, 0.0], [0.0, 0.0, 51.643]], "sites_fractional": [["Ga", 0.0111, 0.5025, 0.5454], ["Ga", 0.1472, 0.8273, 0.5445], ["Ga", 0.0055, 0.0088, 0.5438], ["Ga", 0.1712, 0.3423, 0.5363], ["Ga", 0.3343, 0.6948, 0.544], ["Ga", 0.3415, 0.1715, 0.5456], ["Ga", 0.5073, 0.5052, 0.5422], ["Ga", 0.6732, 0.831, 0.5422], ["Ga", 0.483, 0.9758, 0.5457], ["Ga", 0.6704, 0.3324, 0.541], ["Ga", 0.8566, 0.6757, 0.544], ["Ga", 0.8303, 0.1684, 0.5451], ["N", 0.1638, 0.6718, 0.5302], ["N", 0.3261, 0.9978, 0.5333], ["N", 0.1764, 0.1757, 0.5318], ["N", 0.3385, 0.5152, 0.5329], ["N", 0.5094, 0.8335, 0.5289], ["N", 0.501, 0.3351, 0.5304], ["N", 0.6791, 0.6653, 0.5309], ["N", 0.8373, 0.0058, 0.5318], ["N", 0.6569, 0.1551, 0.5323], ["N", 0.8429, 0.4999, 0.5314], ["N", 0.0022, 0.848, 0.5282], ["N", 0.999, 0.3325, 0.5304], ["Ga", 0.1658, 0.6672, 0.4929], ["Ga", 0.3322, 0.9993, 0.4942], ["Ga", 0.1677, 0.1651, 0.4927], ["Ga", 0.3365, 0.5048, 0.4927], ["Ga", 0.5015, 0.8341, 0.4922], ["Ga", 0.4995, 0.3328, 0.4928], ["Ga", 0.6697, 0.6672, 0.4931], ["Ga", 0.8341, 0.0009, 0.4936], ["Ga", 0.6647, 0.1633, 0.4938], ["Ga", 0.8353, 0.501, 0.4934], ["Ga", 0.0004, 0.8348, 0.492], ["Ga", 0.9971, 0.3332, 0.4924], ["N", 0.0, 0.5, 0.4806], ["N", 0.1667, 0.8333, 0.4806], ["N", 0.0, 0.0, 0.4806], ["N", 0.1667, 0.3333, 0.4806], ["N", 0.3333, 0.6667, 0.4806], ["N", 0.3333, 0.1667, 0.4806], ["N", 0.5, 0.5, 0.4806], ["N", 0.6667, 0.8333, 0.4806], ["N", 0.5, 0.0, 0.4806], ["N", 0.6667, 0.3333, 0.4806], ["N", 0.8333, 0.6667, 0.4806], ["N", 0.8333, 0.1667, 0.4806], ["Ga", 0.0, 0.5, 0.4427], ["Ga", 0.1667, 0.8333, 0.4427], ["Ga", 0.0, 0.0, 0.4427], ["Ga", 0.1667, 0.3333, 0.4427], ["Ga", 0.3333, 0.6667, 0.4427], ["Ga", 0.3333, 0.1667, 0.4427], ["Ga", 0.5, 0.5, 0.4427], ["Ga", 0.6667, 0.8333, 0.4427], ["Ga", 0.5, 0.0, 0.4427], ["Ga", 0.6667, 0.3333, 0.4427], ["Ga", 0.8333, 0.6667, 0.4427], ["Ga", 0.8333, 0.1667, 0.4427], ["N", 0.1667, 0.6667, 0.4303], ["N", 0.3333, 1.0, 0.4303], ["N", 0.1667, 0.1667, 0.4303], ["N", 0.3333, 0.5, 0.4303], ["N", 0.5, 0.8333, 0.4303], ["N", 0.5, 0.3333, 0.4303], ["N", 0.6667, 0.6667, 0.4303], ["N", 0.8333, 1.0, 0.4303], ["N", 0.6667, 0.1667, 0.4303], ["N", 0.8333, 0.5, 0.4303], ["N", 0.0, 0.8333, 0.4303], ["N", 1.0, 0.3333, 0.4303], ["Ga", 0.1667, 0.6667, 0.3924], ["Ga", 0.3333, 1.0, 0.3924], ["Ga", 0.1667, 0.1667, 0.3924], ["Ga", 0.3333, 0.5, 0.3924], ["Ga", 0.5, 0.8333, 0.3924], ["Ga", 0.5, 0.3333, 0.3924], ["Ga", 0.6667, 0.6667, 0.3924], ["Ga", 0.8333, 1.0, 0.3924], ["Ga", 0.6667, 0.1667, 0.3924], ["Ga", 0.8333, 0.5, 0.3924], ["Ga", 0.0, 0.8333, 0.3924], ["Ga", 1.0, 0.3333, 0.3924], ["N", 0.0, 0.5, 0.38], ["N", 0.1667, 0.8333, 0.38], ["N", 0.0, 0.0, 0.38], ["N", 0.1667, 0.3333, 0.38], ["N", 0.3333, 0.6667, 0.38], ["N", 0.3333, 0.1667, 0.38], ["N", 0.5, 0.5, 0.38], ["N", 0.6667, 0.8333, 0.38], ["N", 0.5, 0.0, 0.38], ["N", 0.6667, 0.3333, 0.38], ["N", 0.8333, 0.6667, 0.38], ["N", 0.8333, 0.1667, 0.38], ["Ga", 0.0, 0.5, 0.3421], ["Ga", 0.1667, 0.8333, 0.3421], ["Ga", 0.0, 0.0, 0.3421], ["Ga", 0.1667, 0.3333, 0.3421], ["Ga", 0.3333, 0.6667, 0.3421], ["Ga", 0.3333, 0.1667, 0.3421], ["Ga", 0.5, 0.5, 0.3421], ["Ga", 0.6667, 0.8333, 0.3421], ["Ga", 0.5, 0.0, 0.3421], ["Ga", 0.6667, 0.3333, 0.3421], ["Ga", 0.8333, 0.6667, 0.3421], ["Ga", 0.8333, 0.1667, 0.3421], ["N", 0.1667, 0.6667, 0.3297], ["N", 0.3333, 1.0, 0.3297], ["N", 0.1667, 0.1667, 0.3297], ["N", 0.3333, 0.5, 0.3297], ["N", 0.5, 0.8333, 0.3297], ["N", 0.5, 0.3333, 0.3297], ["N", 0.6667, 0.6667, 0.3297], ["N", 0.8333, 1.0, 0.3297], ["N", 0.6667, 0.1667, 0.3297], ["N", 0.8333, 0.5, 0.3297], ["N", 0.0, 0.8333, 0.3297], ["N", 1.0, 0.3333, 0.3297], ["H", 0.3333, 1.0, 0.31], ["H", 0.1667, 0.1667, 0.31], ["H", 0.3333, 0.5, 0.31], ["H", 0.5, 0.8333, 0.31], ["H", 0.6667, 0.6667, 0.31], ["H", 0.6667, 0.1667, 0.31], ["H", 0.8333, 0.5, 0.31], ["H", 0.0, 0.8333, 0.31], ["H", 1.0, 0.3333, 0.31], ["Ga", 0.0019, 0.5003, 0.0058], ["Ga", 0.1704, 0.8345, 0.9973], ["Ga", 0.0061, 0.0043, 0.9985], ["Ga", 0.1744, 0.3344, 0.9988], ["Ga", 0.3248, 0.6554, 0.9997], ["Ga", 0.3404, 0.1671, 0.0044], ["Ga", 0.5057, 0.4993, 0.9989], ["Ga", 0.6643, 0.829, 0.9996], ["Ga", 0.4961, 0.9963, 0.9993], ["Ga", 0.6662, 0.3296, 0.0004], ["Ga", 0.8352, 0.6681, 0.9998], ["Ga", 0.8261, 0.1588, 0.9981], ["N", 0.166, 0.6679, 0.0131], ["N", 0.3329, 0.9945, 0.0132], ["N", 0.1686, 0.1685, 0.0128], ["N", 0.3373, 0.4969, 0.012], ["N", 0.4935, 0.8268, 0.0115], ["N", 0.5065, 0.3371, 0.0139], ["N", 0.6692, 0.6671, 0.0126], ["N", 0.8354, 0.9984, 0.0113], ["N", 0.6649, 0.1625, 0.0121], ["N", 0.8342, 0.4991, 0.0126], ["N", 0.0034, 0.8356, 0.0108], ["N", 0.0002, 0.329, 0.0096], ["Ga", 0.1685, 0.6692, 0.0509], ["Ga", 0.3333, 0.998, 0.0506], ["Ga", 0.1661, 0.1666, 0.0505], ["Ga", 0.3346, 0.4996, 0.05], ["Ga", 0.4992, 0.8326, 0.0497], ["Ga", 0.5015, 0.3351, 0.051], ["Ga", 0.6667, 0.6668, 0.0501], ["Ga", 0.8338, 0.9993, 0.0496], ["Ga", 0.6661, 0.1658, 0.05], ["Ga", 0.8319, 0.5001, 0.0509], ["Ga", 0.0011, 0.8342, 0.0494], ["Ga", 1.0, 0.3308, 0.0502], ["N", 0.0, 0.5, 0.0627], ["N", 0.1667, 0.8333, 0.0627], ["N", 0.0, 0.0, 0.0627], ["N", 0.1667, 0.3333, 0.0627], ["N", 0.3333, 0.6667, 0.0627], ["N", 0.3333, 0.1667, 0.0627], ["N", 0.5, 0.5, 0.0627], ["N", 0.6667, 0.8333, 0.0627], ["N", 0.5, 0.0, 0.0627], ["N", 0.6667, 0.3333, 0.0627], ["N", 0.8333, 0.6667, 0.0627], ["N", 0.8333, 0.1667, 0.0627], ["Ga", 0.0, 0.5, 0.1006], ["Ga", 0.1667, 0.8333, 0.1006], ["Ga", 0.0, 0.0, 0.1006], ["Ga", 0.1667, 0.3333, 0.1006], ["Ga", 0.3333, 0.6667, 0.1006], ["Ga", 0.3333, 0.1667, 0.1006], ["Ga", 0.5, 0.5, 0.1006], ["Ga", 0.6667, 0.8333, 0.1006], ["Ga", 0.5, 0.0, 0.1006], ["Ga", 0.6667, 0.3333, 0.1006], ["Ga", 0.8333, 0.6667, 0.1006], ["Ga", 0.8333, 0.1667, 0.1006], ["N", 0.1667, 0.6667, 0.113], ["N", 0.3333, 1.0, 0.113], ["N", 0.1667, 0.1667, 0.113], ["N", 0.3333, 0.5, 0.113], ["N", 0.5, 0.8333, 0.113], ["N", 0.5, 0.3333, 0.113], ["N", 0.6667, 0.6667, 0.113], ["N", 0.8333, 1.0, 0.113], ["N", 0.6667, 0.1667, 0.113], ["N", 0.8333, 0.5, 0.113], ["N", 0.0, 0.8333, 0.113], ["N", 1.0, 0.3333, 0.113], ["Ga", 0.1667, 0.6667, 0.1509], ["Ga", 0.3333, 1.0, 0.1509], ["Ga", 0.1667, 0.1667, 0.1509], ["Ga", 0.3333, 0.5, 0.1509], ["Ga", 0.5, 0.8333, 0.1509], ["Ga", 0.5, 0.3333, 0.1509], ["Ga", 0.6667, 0.6667, 0.1509], ["Ga", 0.8333, 1.0, 0.1509], ["Ga", 0.6667, 0.1667, 0.1509], ["Ga", 0.8333, 0.5, 0.1509], ["Ga", 0.0, 0.8333, 0.1509], ["Ga", 1.0, 0.3333, 0.1509], ["N", 0.0, 0.5, 0.1633], ["N", 0.1667, 0.8333, 0.1633], ["N", 0.0, 0.0, 0.1633], ["N", 0.1667, 0.3333, 0.1633], ["N", 0.3333, 0.6667, 0.1633], ["N", 0.3333, 0.1667, 0.1633], ["N", 0.5, 0.5, 0.1633], ["N", 0.6667, 0.8333, 0.1633], ["N", 0.5, 0.0, 0.1633], ["N", 0.6667, 0.3333, 0.1633], ["N", 0.8333, 0.6667, 0.1633], ["N", 0.8333, 0.1667, 0.1633], ["Ga", 0.0, 0.5, 0.2012], ["Ga", 0.1667, 0.8333, 0.2012], ["Ga", 0.0, 0.0, 0.2012], ["Ga", 0.1667, 0.3333, 0.2012], ["Ga", 0.3333, 0.6667, 0.2012], ["Ga", 0.3333, 0.1667, 0.2012], ["Ga", 0.5, 0.5, 0.2012], ["Ga", 0.6667, 0.8333, 0.2012], ["Ga", 0.5, 0.0, 0.2012], ["Ga", 0.6667, 0.3333, 0.2012], ["Ga", 0.8333, 0.6667, 0.2012], ["Ga", 0.8333, 0.1667, 0.2012], ["N", 0.1667, 0.6667, 0.2136], ["N", 0.3333, 1.0, 0.2136], ["N", 0.1667, 0.1667, 0.2136], ["N", 0.3333, 0.5, 0.2136], ["N", 0.5, 0.8333, 0.2136], ["N", 0.5, 0.3333, 0.2136], ["N", 0.6667, 0.6667, 0.2136], ["N", 0.8333, 1.0, 0.2136], ["N", 0.6667, 0.1667, 0.2136], ["N", 0.8333, 0.5, 0.2136], ["N", 0.0, 0.8333, 0.2136], ["N", 1.0, 0.3333, 0.2136], ["H", 0.3333, 1.0, 0.2333], ["H", 0.1667, 0.1667, 0.2333], ["H", 0.3333, 0.5, 0.2333], ["H", 0.5, 0.8333, 0.2333], ["H", 0.6667, 0.6667, 0.2333], ["H", 0.6667, 0.1667, 0.2333], ["H", 0.8333, 0.5, 0.2333], ["H", 0.0, 0.8333, 0.2333], ["H", 1.0, 0.3333, 0.2333], ["O", 0.0477, 0.0378, 0.9624], ["Al", 0.5302, 0.3593, 0.59], ["O", 0.44, 0.2857, 0.8421], ["O", 0.8853, 0.8433, 0.6198], ["O", 0.9547, 0.363, 0.6369], ["O", 0.1943, 0.323, 0.9612], ["Ca", 0.0124, 0.4398, 0.8191], ["Al", 0.6822, 0.4959, 0.9528], ["Ca", 0.7927, 0.9436, 0.7601], ["O", 0.1789, 0.8276, 0.9621], ["Al", 0.3009, 0.2517, 0.6704], ["Al", 0.2603, 0.2034, 0.8488], ["Ca", 0.3934, 0.677, 0.8205], ["O", 0.0287, 0.0264, 0.5796], ["O", 0.4754, 0.9176, 0.8243], ["Ca", 0.4266, 0.0153, 0.6091], ["Ca", 0.5769, 0.6766, 0.9318], ["Ca", 0.7682, 0.3465, 0.7748], ["O", 0.9782, 0.3555, 0.776], ["Ca", 0.4614, 0.305, 0.7293], ["Ca", 0.145, 0.0089, 0.7125], ["Ca", 0.8092, 0.9896, 0.6007], ["Al", 0.7578, 0.9887, 0.6973], ["O", 0.9699, 0.132, 0.6299], ["N", 0.3357, 0.1304, 0.6529], ["Ca", 0.4595, 0.6722, 0.5926], ["Al", 0.2238, 0.4773, 0.9404], ["O", 0.3767, 0.1984, 0.5824], ["O", 0.2831, 0.1796, 0.9226], ["O", 0.1948, 0.0519, 0.8698], ["O", 0.4435, 0.3836, 0.6886], ["O", 0.3537, 0.1723, 0.9697], ["O", 0.6177, 0.4237, 0.6197], ["N", 0.0857, 0.7914, 0.734], ["Ca", 0.0974, 0.2266, 0.7818], ["O", 0.2839, 0.3518, 0.6421], ["O", 0.6626, 0.4785, 0.9192], ["Al", 0.8534, 0.1795, 0.6454], ["Ca", 0.2192, 0.1583, 0.6155], ["Ca", 0.4959, 0.186, 0.9398], ["O", 0.2544, 0.5971, 0.9665], ["O", 0.5763, 0.9159, 0.6912], ["O", 0.8471, 0.2498, 0.8429], ["Ca", 0.4968, 0.4734, 0.8689], ["Al", 0.7744, 0.6001, 0.8952], ["Al", 0.2734, 0.886, 0.7454], ["O", 0.9509, 0.714, 0.903], ["Ca", 0.3349, 0.7895, 0.9413], ["Al", 0.3445, 0.4663, 0.7613], ["O", 0.6633, 0.3403, 0.5759], ["Ca", 0.0423, 0.8852, 0.7733], ["O", 0.5997, 0.527, 0.7969], ["Al", 0.0189, 0.878, 0.5972], ["O", 0.3309, 0.7631, 0.7339], ["O", 0.5798, 0.1848, 0.7995], ["Ca", 0.1362, 0.3902, 0.6651], ["O", 0.7949, 0.1294, 0.9626], ["O", 0.4627, 0.6494, 0.8596], ["Ca", 0.956, 0.958, 0.66], ["O", 0.2787, 0.6091, 0.6777], ["N", 0.2922, 0.9151, 0.7814], ["Ca", 0.6828, 0.3179, 0.8399], ["Ca", 0.9616, 0.8827, 0.8775], ["O", 0.3295, 0.3024, 0.765], ["Ca", 0.9696, 0.2002, 0.8705], ["O", 1.0, 0.8476, 0.8234], ["N", 0.3754, 0.8278, 0.5753], ["O", 0.6007, 0.9284, 0.9181], ["Al", 0.4778, 0.9965, 0.7935], ["O", 0.0844, 0.388, 0.9189], ["N", 0.1797, 0.9214, 0.6139], ["O", 0.0846, 0.5015, 0.5781], ["Al", 0.223, 0.9407, 0.6486], ["Ca", 0.2211, 0.8435, 0.8283], ["O", 0.6702, 0.3423, 0.9649], ["Ca", 0.4704, 0.7805, 0.6572], ["O", 0.6848, 0.1147, 0.6313], ["Al", 0.9793, 0.9964, 0.8243], ["O", 0.3556, 0.6054, 0.92], ["Ca", 0.7917, 0.6319, 0.8225], ["N", 0.3796, 0.0426, 0.7205], ["Al", 0.6501, 0.5765, 0.7649], ["Al", 0.1871, 0.1646, 0.8948], ["Ca", 0.207, 0.7595, 0.695], ["Ca", 0.1483, 0.7043, 0.5987], ["Ca", 0.3969, 0.619, 0.7139], ["O", 0.8211, 0.8694, 0.6957], ["Ca", 0.5167, 0.4896, 0.6498], ["Ca", 0.0015, 0.8215, 0.9414], ["O", 0.2818, 0.5199, 0.7875], ["O", 0.8633, 0.9812, 0.8503], ["Ca", 0.4476, 0.2922, 0.7989], ["O", 0.1502, 0.1504, 0.8213], ["O", 0.9005, 0.0225, 0.7974], ["O", 0.7836, 0.071, 0.7274], ["O", 0.5047, 0.4959, 0.5784], ["Ca", 0.9708, 0.179, 0.9368], ["O", 0.0396, 0.0641, 0.7478], ["O", 0.5012, 0.9946, 0.9626], ["Ca", 0.733, 0.0562, 0.8172], ["O", 0.6692, 0.8037, 0.5773], ["Ca", 0.8584, 0.703, 0.7218], ["O", 0.2203, 0.4432, 0.7358], ["O", 0.8281, 0.6508, 0.9642], ["O", 0.8034, 0.7423, 0.7615], ["O", 0.6456, 0.8338, 0.9644], ["Ca", 0.718, 0.6566, 0.6031], ["Ca", 0.0478, 0.3164, 0.601], ["N", 0.9804, 0.7284, 0.5746], ["O", 0.838, 0.4736, 0.8107], ["Ca", 0.4899, 0.0802, 0.6777], ["Ca", 0.1509, 0.5717, 0.7599], ["O", 0.5357, 0.5084, 0.9637], ["O", 0.0987, 0.8674, 0.6736], ["O", 0.8483, 0.1917, 0.5803], ["O", 0.7108, 0.7221, 0.8949], ["O", 0.3531, 0.8884, 0.6504], ["O", 0.6805, 0.4548, 0.7468], ["O", 0.1884, 0.6297, 0.8394], ["O", 0.8614, 0.1368, 0.6773], ["O", 0.006, 0.0725, 0.9031], ["Ca", 0.5482, 0.9761, 0.7341], ["Al", 0.6456, 0.9791, 0.9503], ["Ca", 0.0254, 0.2209, 0.723], ["Ca", 0.7704, 0.3291, 0.6107], ["N", 0.2279, 0.3126, 0.8723], ["Ca", 0.6286, 0.8453, 0.8773], ["Ca", 0.2455, 0.5376, 0.8792], ["O", 0.1438, 0.1909, 0.6881], ["O", 0.7268, 0.5226, 0.8638], ["Al", 0.2202, 0.176, 0.9538], ["O", 0.555, 0.6837, 0.6295], ["O", 0.5102, 0.5777, 0.7472], ["O", 0.6093, 0.9764, 0.7763]]}, "structure_after_r2scan": {"lattice_angstrom": [[9.567, 5.524, 0.0], [-9.567, 5.524, 0.0], [0.0, 0.0, 51.643]], "sites_fractional": [["Ga", 0.013, 0.5, 0.5459], ["Ga", 0.1469, 0.8253, 0.5445], ["Ga", 0.0039, 0.0051, 0.5437], ["Ga", 0.1695, 0.3419, 0.5376], ["Ga", 0.3339, 0.6919, 0.544], ["Ga", 0.3385, 0.169, 0.5457], ["Ga", 0.5055, 0.5032, 0.5428], ["Ga", 0.6699, 0.8276, 0.543], ["Ga", 0.4812, 0.9736, 0.5462], ["Ga", 0.6687, 0.3315, 0.5421], ["Ga", 0.8554, 0.6715, 0.5441], ["Ga", 0.8322, 0.1696, 0.5456], ["N", 0.1632, 0.6698, 0.5302], ["N", 0.3252, 0.9964, 0.5332], ["N", 0.1739, 0.1745, 0.5321], ["N", 0.3379, 0.5136, 0.5328], ["N", 0.5085, 0.8325, 0.5289], ["N", 0.4995, 0.3335, 0.5307], ["N", 0.678, 0.6631, 0.5313], ["N", 0.8351, 0.0033, 0.5323], ["N", 0.6568, 0.1551, 0.533], ["N", 0.8422, 0.4963, 0.5317], ["N", 0.0006, 0.8448, 0.5282], ["N", 0.9986, 0.3318, 0.5302], ["Ga", 0.1655, 0.6669, 0.493], ["Ga", 0.332, 0.9991, 0.4944], ["Ga", 0.1677, 0.1655, 0.4931], ["Ga", 0.336, 0.5044, 0.4931], ["Ga", 0.5017, 0.8342, 0.4924], ["Ga", 0.4996, 0.3328, 0.4931], ["Ga", 0.6696, 0.6669, 0.4935], ["Ga", 0.8335, 0.0006, 0.494], ["Ga", 0.6644, 0.1633, 0.4944], ["Ga", 0.8352, 0.5001, 0.4938], ["Ga", 0.0002, 0.8345, 0.492], ["Ga", 0.9974, 0.3333, 0.4926], ["N", 0.0, 0.5, 0.4806], ["N", 0.1667, 0.8333, 0.4806], ["N", 0.0, 0.0, 0.4806], ["N", 0.1667, 0.3333, 0.4806], ["N", 0.3333, 0.6667, 0.4806], ["N", 0.3333, 0.1667, 0.4806], ["N", 0.5, 0.5, 0.4806], ["N", 0.6667, 0.8333, 0.4806], ["N", 0.5, 0.0, 0.4806], ["N", 0.6667, 0.3333, 0.4806], ["N", 0.8333, 0.6667, 0.4806], ["N", 0.8333, 0.1667, 0.4806], ["Ga", 0.0, 0.5, 0.4427], ["Ga", 0.1667, 0.8333, 0.4427], ["Ga", 0.0, 0.0, 0.4427], ["Ga", 0.1667, 0.3333, 0.4427], ["Ga", 0.3333, 0.6667, 0.4427], ["Ga", 0.3333, 0.1667, 0.4427], ["Ga", 0.5, 0.5, 0.4427], ["Ga", 0.6667, 0.8333, 0.4427], ["Ga", 0.5, 0.0, 0.4427], ["Ga", 0.6667, 0.3333, 0.4427], ["Ga", 0.8333, 0.6667, 0.4427], ["Ga", 0.8333, 0.1667, 0.4427], ["N", 0.1667, 0.6667, 0.4303], ["N", 0.3333, 1.0, 0.4303], ["N", 0.1667, 0.1667, 0.4303], ["N", 0.3333, 0.5, 0.4303], ["N", 0.5, 0.8333, 0.4303], ["N", 0.5, 0.3333, 0.4303], ["N", 0.6667, 0.6667, 0.4303], ["N", 0.8333, 1.0, 0.4303], ["N", 0.6667, 0.1667, 0.4303], ["N", 0.8333, 0.5, 0.4303], ["N", 0.0, 0.8333, 0.4303], ["N", 1.0, 0.3333, 0.4303], ["Ga", 0.1667, 0.6667, 0.3924], ["Ga", 0.3333, 1.0, 0.3924], ["Ga", 0.1667, 0.1667, 0.3924], ["Ga", 0.3333, 0.5, 0.3924], ["Ga", 0.5, 0.8333, 0.3924], ["Ga", 0.5, 0.3333, 0.3924], ["Ga", 0.6667, 0.6667, 0.3924], ["Ga", 0.8333, 1.0, 0.3924], ["Ga", 0.6667, 0.1667, 0.3924], ["Ga", 0.8333, 0.5, 0.3924], ["Ga", 0.0, 0.8333, 0.3924], ["Ga", 1.0, 0.3333, 0.3924], ["N", 0.0, 0.5, 0.38], ["N", 0.1667, 0.8333, 0.38], ["N", 0.0, 0.0, 0.38], ["N", 0.1667, 0.3333, 0.38], ["N", 0.3333, 0.6667, 0.38], ["N", 0.3333, 0.1667, 0.38], ["N", 0.5, 0.5, 0.38], ["N", 0.6667, 0.8333, 0.38], ["N", 0.5, 0.0, 0.38], ["N", 0.6667, 0.3333, 0.38], ["N", 0.8333, 0.6667, 0.38], ["N", 0.8333, 0.1667, 0.38], ["Ga", 0.0, 0.5, 0.3421], ["Ga", 0.1667, 0.8333, 0.3421], ["Ga", 0.0, 0.0, 0.3421], ["Ga", 0.1667, 0.3333, 0.3421], ["Ga", 0.3333, 0.6667, 0.3421], ["Ga", 0.3333, 0.1667, 0.3421], ["Ga", 0.5, 0.5, 0.3421], ["Ga", 0.6667, 0.8333, 0.3421], ["Ga", 0.5, 0.0, 0.3421], ["Ga", 0.6667, 0.3333, 0.3421], ["Ga", 0.8333, 0.6667, 0.3421], ["Ga", 0.8333, 0.1667, 0.3421], ["N", 0.1667, 0.6667, 0.3297], ["N", 0.3333, 1.0, 0.3297], ["N", 0.1667, 0.1667, 0.3297], ["N", 0.3333, 0.5, 0.3297], ["N", 0.5, 0.8333, 0.3297], ["N", 0.5, 0.3333, 0.3297], ["N", 0.6667, 0.6667, 0.3297], ["N", 0.8333, 1.0, 0.3297], ["N", 0.6667, 0.1667, 0.3297], ["N", 0.8333, 0.5, 0.3297], ["N", 0.0, 0.8333, 0.3297], ["N", 1.0, 0.3333, 0.3297], ["H", 0.3333, 1.0, 0.31], ["H", 0.1667, 0.1667, 0.31], ["H", 0.3333, 0.5, 0.31], ["H", 0.5, 0.8333, 0.31], ["H", 0.6667, 0.6667, 0.31], ["H", 0.6667, 0.1667, 0.31], ["H", 0.8333, 0.5, 0.31], ["H", 0.0, 0.8333, 0.31], ["H", 1.0, 0.3333, 0.31], ["Ga", 0.0027, 0.5017, 0.0047], ["Ga", 0.1688, 0.8347, 0.9973], ["Ga", 0.0045, 0.0042, 0.9985], ["Ga", 0.1735, 0.3346, 0.9986], ["Ga", 0.3234, 0.6558, 0.9996], ["Ga", 0.3391, 0.1675, 0.0042], ["Ga", 0.5046, 0.4997, 0.9989], ["Ga", 0.6623, 0.8283, 0.999], ["Ga", 0.4947, 0.9966, 0.9995], ["Ga", 0.6654, 0.3303, 0.9999], ["Ga", 0.8343, 0.6681, 0.9999], ["Ga", 0.824, 0.1583, 0.9982], ["N", 0.1655, 0.6687, 0.0133], ["N", 0.3318, 0.9952, 0.0133], ["N", 0.1675, 0.1689, 0.0129], ["N", 0.3362, 0.4971, 0.0121], ["N", 0.4928, 0.8269, 0.0116], ["N", 0.5057, 0.3373, 0.0139], ["N", 0.6683, 0.6677, 0.0126], ["N", 0.8336, 0.9977, 0.0113], ["N", 0.6639, 0.1635, 0.0122], ["N", 0.8342, 0.4989, 0.0124], ["N", 0.0022, 0.8359, 0.0111], ["N", 0.9993, 0.3293, 0.0097], ["Ga", 0.1681, 0.6691, 0.0508], ["Ga", 0.3331, 0.9981, 0.0505], ["Ga", 0.1659, 0.1667, 0.0504], ["Ga", 0.3344, 0.4996, 0.0499], ["Ga", 0.4991, 0.8325, 0.0495], ["Ga", 0.5015, 0.3352, 0.0508], ["Ga", 0.6666, 0.6671, 0.05], ["Ga", 0.8334, 0.999, 0.0494], ["Ga", 0.6659, 0.1661, 0.0499], ["Ga", 0.832, 0.5, 0.0505], ["Ga", 0.001, 0.8342, 0.0493], ["Ga", 0.9998, 0.331, 0.0499], ["N", 0.0, 0.5, 0.0627], ["N", 0.1667, 0.8333, 0.0627], ["N", 0.0, 0.0, 0.0627], ["N", 0.1667, 0.3333, 0.0627], ["N", 0.3333, 0.6667, 0.0627], ["N", 0.3333, 0.1667, 0.0627], ["N", 0.5, 0.5, 0.0627], ["N", 0.6667, 0.8333, 0.0627], ["N", 0.5, 0.0, 0.0627], ["N", 0.6667, 0.3333, 0.0627], ["N", 0.8333, 0.6667, 0.0627], ["N", 0.8333, 0.1667, 0.0627], ["Ga", 0.0, 0.5, 0.1006], ["Ga", 0.1667, 0.8333, 0.1006], ["Ga", 0.0, 0.0, 0.1006], ["Ga", 0.1667, 0.3333, 0.1006], ["Ga", 0.3333, 0.6667, 0.1006], ["Ga", 0.3333, 0.1667, 0.1006], ["Ga", 0.5, 0.5, 0.1006], ["Ga", 0.6667, 0.8333, 0.1006], ["Ga", 0.5, 0.0, 0.1006], ["Ga", 0.6667, 0.3333, 0.1006], ["Ga", 0.8333, 0.6667, 0.1006], ["Ga", 0.8333, 0.1667, 0.1006], ["N", 0.1667, 0.6667, 0.113], ["N", 0.3333, 1.0, 0.113], ["N", 0.1667, 0.1667, 0.113], ["N", 0.3333, 0.5, 0.113], ["N", 0.5, 0.8333, 0.113], ["N", 0.5, 0.3333, 0.113], ["N", 0.6667, 0.6667, 0.113], ["N", 0.8333, 1.0, 0.113], ["N", 0.6667, 0.1667, 0.113], ["N", 0.8333, 0.5, 0.113], ["N", 0.0, 0.8333, 0.113], ["N", 1.0, 0.3333, 0.113], ["Ga", 0.1667, 0.6667, 0.1509], ["Ga", 0.3333, 1.0, 0.1509], ["Ga", 0.1667, 0.1667, 0.1509], ["Ga", 0.3333, 0.5, 0.1509], ["Ga", 0.5, 0.8333, 0.1509], ["Ga", 0.5, 0.3333, 0.1509], ["Ga", 0.6667, 0.6667, 0.1509], ["Ga", 0.8333, 1.0, 0.1509], ["Ga", 0.6667, 0.1667, 0.1509], ["Ga", 0.8333, 0.5, 0.1509], ["Ga", 0.0, 0.8333, 0.1509], ["Ga", 1.0, 0.3333, 0.1509], ["N", 0.0, 0.5, 0.1633], ["N", 0.1667, 0.8333, 0.1633], ["N", 0.0, 0.0, 0.1633], ["N", 0.1667, 0.3333, 0.1633], ["N", 0.3333, 0.6667, 0.1633], ["N", 0.3333, 0.1667, 0.1633], ["N", 0.5, 0.5, 0.1633], ["N", 0.6667, 0.8333, 0.1633], ["N", 0.5, 0.0, 0.1633], ["N", 0.6667, 0.3333, 0.1633], ["N", 0.8333, 0.6667, 0.1633], ["N", 0.8333, 0.1667, 0.1633], ["Ga", 0.0, 0.5, 0.2012], ["Ga", 0.1667, 0.8333, 0.2012], ["Ga", 0.0, 0.0, 0.2012], ["Ga", 0.1667, 0.3333, 0.2012], ["Ga", 0.3333, 0.6667, 0.2012], ["Ga", 0.3333, 0.1667, 0.2012], ["Ga", 0.5, 0.5, 0.2012], ["Ga", 0.6667, 0.8333, 0.2012], ["Ga", 0.5, 0.0, 0.2012], ["Ga", 0.6667, 0.3333, 0.2012], ["Ga", 0.8333, 0.6667, 0.2012], ["Ga", 0.8333, 0.1667, 0.2012], ["N", 0.1667, 0.6667, 0.2136], ["N", 0.3333, 1.0, 0.2136], ["N", 0.1667, 0.1667, 0.2136], ["N", 0.3333, 0.5, 0.2136], ["N", 0.5, 0.8333, 0.2136], ["N", 0.5, 0.3333, 0.2136], ["N", 0.6667, 0.6667, 0.2136], ["N", 0.8333, 1.0, 0.2136], ["N", 0.6667, 0.1667, 0.2136], ["N", 0.8333, 0.5, 0.2136], ["N", 0.0, 0.8333, 0.2136], ["N", 1.0, 0.3333, 0.2136], ["H", 0.3333, 1.0, 0.2333], ["H", 0.1667, 0.1667, 0.2333], ["H", 0.3333, 0.5, 0.2333], ["H", 0.5, 0.8333, 0.2333], ["H", 0.6667, 0.6667, 0.2333], ["H", 0.6667, 0.1667, 0.2333], ["H", 0.8333, 0.5, 0.2333], ["H", 0.0, 0.8333, 0.2333], ["H", 1.0, 0.3333, 0.2333], ["O", 0.0441, 0.0366, 0.9627], ["Al", 0.5185, 0.3524, 0.5907], ["O", 0.4239, 0.2643, 0.8401], ["O", 0.8792, 0.8306, 0.6194], ["O", 0.9268, 0.3377, 0.6411], ["O", 0.1915, 0.3228, 0.9612], ["Ca", 0.0238, 0.4666, 0.82], ["Al", 0.6806, 0.4987, 0.9524], ["Ca", 0.7719, 0.9386, 0.7636], ["O", 0.1745, 0.8262, 0.9623], ["Al", 0.2562, 0.2427, 0.6724], ["Al", 0.2503, 0.2004, 0.849], ["Ca", 0.3803, 0.6976, 0.821], ["O", 0.0227, 0.0105, 0.5795], ["O", 0.4628, 0.9327, 0.8269], ["Ca", 0.4248, 0.0034, 0.6112], ["Ca", 0.5716, 0.6711, 0.9305], ["Ca", 0.7589, 0.3546, 0.7742], ["O", 0.9544, 0.3435, 0.7684], ["Ca", 0.4228, 0.2988, 0.7319], ["Ca", 0.0875, 0.9967, 0.7163], ["Ca", 0.811, 0.9882, 0.5989], ["Al", 0.7455, 0.9562, 0.7018], ["O", 0.9594, 0.1178, 0.6296], ["N", 0.2714, 0.1114, 0.6546], ["Ca", 0.4486, 0.6673, 0.5943], ["Al", 0.2184, 0.4784, 0.9407], ["O", 0.3667, 0.1937, 0.5825], ["O", 0.2798, 0.1759, 0.9227], ["O", 0.1897, 0.0507, 0.8703], ["O", 0.4238, 0.3442, 0.688], ["O", 0.3496, 0.1724, 0.9696], ["O", 0.5915, 0.4056, 0.6217], ["N", 0.0686, 0.7951, 0.74], ["Ca", 0.0773, 0.2302, 0.7855], ["O", 0.2508, 0.3526, 0.6445], ["O", 0.6603, 0.4904, 0.9192], ["Al", 0.8311, 0.1489, 0.6452], ["Ca", 0.1967, 0.1426, 0.616], ["Ca", 0.4907, 0.1863, 0.9394], ["O", 0.2446, 0.5944, 0.9672], ["O", 0.5618, 0.8477, 0.7008], ["O", 0.8559, 0.2741, 0.8427], ["Ca", 0.4936, 0.4824, 0.8559], ["Al", 0.7644, 0.6067, 0.894], ["Al", 0.2608, 0.9052, 0.749], ["O", 0.9417, 0.7168, 0.9024], ["Ca", 0.3316, 0.7904, 0.941], ["Al", 0.3177, 0.477, 0.7658], ["O", 0.6587, 0.3434, 0.577], ["Ca", 0.0372, 0.8997, 0.7787], ["O", 0.5731, 0.5093, 0.8042], ["Al", 0.0133, 0.8627, 0.5972], ["O", 0.3152, 0.7786, 0.7389], ["O", 0.5901, 0.1934, 0.8008], ["Ca", 0.1204, 0.4077, 0.6707], ["O", 0.7896, 0.1266, 0.963], ["O", 0.4585, 0.6627, 0.8584], ["Ca", 0.9326, 0.9328, 0.6605], ["O", 0.2699, 0.6252, 0.6811], ["N", 0.2905, 0.9588, 0.7845], ["Ca", 0.6864, 0.3385, 0.8378], ["Ca", 0.9513, 0.8885, 0.8778], ["O", 0.3066, 0.3142, 0.7686], ["Ca", 0.9709, 0.2175, 0.8714], ["O", 0.9865, 0.8607, 0.8274], ["N", 0.373, 0.8245, 0.5748], ["O", 0.5899, 0.9339, 0.9183], ["Al", 0.4693, 0.0061, 0.7954], ["O", 0.0785, 0.3904, 0.9196], ["N", 0.1752, 0.9059, 0.6138], ["O", 0.1006, 0.4967, 0.5777], ["Al", 0.2024, 0.9251, 0.6492], ["Ca", 0.222, 0.8737, 0.8348], ["O", 0.6661, 0.3433, 0.9645], ["Ca", 0.4699, 0.7935, 0.6615], ["O", 0.6728, 0.0945, 0.6268], ["Al", 0.9577, 0.0038, 0.827], ["O", 0.3503, 0.609, 0.921], ["Ca", 0.7954, 0.6477, 0.8199], ["N", 0.3576, 0.048, 0.7225], ["Al", 0.6181, 0.5713, 0.7721], ["Al", 0.1879, 0.1705, 0.8947], ["Ca", 0.1988, 0.7766, 0.6992], ["Ca", 0.1479, 0.6988, 0.5974], ["Ca", 0.3921, 0.6458, 0.7191], ["O", 0.8406, 0.8658, 0.7037], ["Ca", 0.4854, 0.4735, 0.6514], ["Ca", 0.9976, 0.8197, 0.9405], ["O", 0.238, 0.5188, 0.7916], ["O", 0.8475, 0.9943, 0.8533], ["Ca", 0.4187, 0.2564, 0.7976], ["O", 0.1294, 0.1526, 0.8233], ["O", 0.8775, 0.0288, 0.8004], ["O", 0.7703, 0.067, 0.7279], ["O", 0.497, 0.4921, 0.5791], ["Ca", 0.9669, 0.1817, 0.9369], ["O", 0.0195, 0.0668, 0.7528], ["O", 0.4964, 0.9938, 0.9633], ["Ca", 0.7211, 0.0742, 0.819], ["O", 0.658, 0.7954, 0.5779], ["Ca", 0.8348, 0.6881, 0.7311], ["O", 0.2113, 0.4622, 0.7382], ["O", 0.8274, 0.6514, 0.9644], ["O", 0.7825, 0.7327, 0.7718], ["O", 0.6388, 0.8311, 0.964], ["Ca", 0.6986, 0.6474, 0.6062], ["Ca", 0.0486, 0.3211, 0.6067], ["N", 0.9814, 0.7192, 0.5737], ["O", 0.8505, 0.494, 0.8081], ["Ca", 0.445, 0.1167, 0.6807], ["Ca", 0.1233, 0.58, 0.7596], ["O", 0.5341, 0.5099, 0.964], ["O", 0.0733, 0.8381, 0.6728], ["O", 0.8587, 0.1984, 0.5805], ["O", 0.7114, 0.7367, 0.8948], ["O", 0.3597, 0.9142, 0.6541], ["O", 0.6461, 0.4569, 0.7508], ["O", 0.1845, 0.6518, 0.8426], ["O", 0.7991, 0.0545, 0.6731], ["O", 0.0075, 0.0831, 0.9035], ["Ca", 0.5355, 0.9791, 0.7354], ["Al", 0.6392, 0.9781, 0.9504], ["Ca", 0.0026, 0.2383, 0.7313], ["Ca", 0.7564, 0.3144, 0.6121], ["N", 0.231, 0.3189, 0.8721], ["Ca", 0.6245, 0.8556, 0.8772], ["Ca", 0.2515, 0.5458, 0.8797], ["O", 0.1166, 0.2106, 0.693], ["O", 0.72, 0.5332, 0.8623], ["Al", 0.2155, 0.1739, 0.9535], ["O", 0.5387, 0.6764, 0.6319], ["O", 0.4907, 0.5993, 0.7562], ["O", 0.5867, 0.9682, 0.7779]]}, "definitions": "The barrier for holes is the channel's valence edge less the insulator's, and that for electrons is the insulator's conduction edge less the channel's. By our own rule, the glass's valence edge passes over one filled level for every 20 anions, which in oxides usually puts it 0.2 to 0.7 eV under the highest, and with nitrogen can put it further. Its conduction edge passes over up to as many empty levels that are spread over fewer than ten atoms.", "run_times": ["r²SCAN and HSE06 on the channel's crystal (4 atoms): 11 s on 16 vCPUs (Intel Xeon).", "melt, quench and vibrations of the glass with PET-MAD, 6 runs (113 atoms): 2,043 to 2,479 s each on 4 vCPUs (AMD EPYC).", "r²SCAN relaxation of the glass in the DFT code, 6 runs (113 atoms): 117 to 490 s each on 16 vCPUs (Intel Xeon).", "levels of the glass in the DFT code, once with HSE06 and twice with dielectric-dependent PBE0, 6 runs (113 atoms): 355 to 992 s each on 16 vCPUs (Intel Xeon).", "melt and quench of the insulator on the channel with PET-MAD, 10 runs (302 atoms): 998 to 2,071 s each on 16 vCPUs (AMD EPYC, Intel Xeon).", "r²SCAN relaxation of the stack in the DFT code, 10 runs (392 atoms): 447 to 1,604 s each on 16 vCPUs (Intel Xeon)."]}